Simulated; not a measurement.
{"formula": "GeTe", "space_group": "Fm-3m", "property": "core-level shift in X-ray photoemission", "of": {"line": "Te 3d", "reference": "NiTe₂, in space group 164"}, "method": {"name": "r²SCAN without spin–orbit coupling, with a core electron taken out of one atom in a supercell of 32 atoms, and the valence electrons relaxed (ΔSCF). Our own script subtracts the reference crystal's result", "program": "VASP 6.6.1, with our DFT code and pydefect 0.10.1 for a charged supercell's images", "known_error": "In our tests on 31 lines of mostly covalent crystals with a gap and no oxygen or halogen, it missed the measured shifts by 0.3 eV on average, usually too high, and by about 0.9 in diamond, AlN and ZnS, while in ionic oxides most shifts were about 1 eV too high."}, "notes": ["The hole leaves the supercell charged. The screening part includes a correction of +0.05 eV for its periodic images, with the electrons' permittivity of 99.4 that our DFT code gives in r²SCAN.", "Counted from the valence band's top, as the known error's measurements of such crystals are too, a shift tells as much of that top as of the atom's charge. Counted from the Fermi level, as most spectra are, the line would lie higher by up to that top's real distance from the conduction band. The top is r²SCAN's, whose error differs between kinds of state, so a small shift between two crystals with unlike tops may be the functional's.", "If the valence band's top is mainly of the p states of Te, spin–orbit coupling would raise it, and the shift with it, by tenths of an eV.", "A positive shift is a higher binding energy than the reference's. The initial-state part is from the level's depth in the ground state, and the screening part is positive where the hole is screened less well than in the reference. Satellites, vibrations and surfaces are left out.", "The level's depth is from the crystal's own cell, and the screening part from two runs of the supercell with the same settings, with the hole and without. There the hole's atom is a species of its own, and the others may have softer PAW files.", "The reference was calculated at its measured structure.", "The remaining notes are on the crystal's structure and ground state.", "A real form can lie above another if it is made at high pressure or temperature. DFT can also misrank two forms, as r²SCAN puts rutile above anatase, and hcp Co above bcc.", "With spin–orbit coupling a gap in r²SCAN+rVV10 is usually too narrow, so it needn't be nearer the real one than the gap without."], "caution": "Some of these results are doubtful; see the notes after them.", "structure": {"cell": {"a": 5.945}, "sites": [["Ge", "4a", 0, 0, 0], ["Te", "4b", 0.5, 0.5, 0.5]], "relaxed_in": "r²SCAN+rVV10", "starting_structure": "a calculated one from the Materials Project"}, "values": {"binding_energy_from_the_valence_band_top_eV": 572.77, "binding_energy_shift_eV": 0.15, "initial_state_part_eV": -0.22, "screening_part_eV": 0.37, "counted_from": "the valence band's top", "reference_counted_from": "the Fermi level"}, "ground_state": {"method": "r²SCAN+rVV10", "program": "our DFT code", "energy_above_hull_meV_per_atom": 49, "magnetic_order": "none"}, "notes_on_the_results": {"notes": ["In r²SCAN, whose gaps are usually too narrow, the hole pulls an empty level down to the valence band, and 0.1 electrons fall into it. That makes the energy less sure than usual. If a real hole does so too, its line has satellites, and this is the energy of its best screened part.", "The remaining notes are on the crystal's structure and ground state.", "The crystal lies 49 meV per atom above another structure of this formula, one from Alexandria in space group R-3m, whose strongest bonds, judged by their lengths, form layers.", "In r²SCAN+rVV10, a gap as narrow as this crystal's is often half the real one, or less."]}, "run_times": {"this_property": ["Our DFT code, r²SCAN DFPT permittivity and Born charges with their ground state (2 atoms, 9×9×9 k-mesh, 14×14×14 k-mesh for the density and further k-points of its own for the field's response): 66 s on 4 vCPUs (AMD EPYC).", "pydefect, image-charge correction: 1 s on 4 vCPUs (AMD EPYC).", "Its runs, timed or not, include those on its reference."]}}